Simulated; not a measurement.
{"formula": "Zr5TaSb2", "space_group": "I4/mcm", "property": "plasma frequency and Fermi velocity", "method": {"name": "r²SCAN", "program": "The DFT code and BoltzTraP2 26.3.1", "known_error": "In our tests on 28 metals, its plasma frequencies missed the measured ones by 13% in the median and were mostly too high, most of all in the magnets Fe and FeSn, at 1.7 and 2.6 times the measured."}, "notes": ["BoltzTraP2 interpolated the bands from 195 irreducible k-points. The sums over the Fermi surface are at 300 K, without spin–orbit coupling. The plasma frequency is Drude's, unscreened. All electrons are taken to have one mean free path λ, which isn't calculated. Correlations that make electrons heavier are left out."], "structure": {"cell": {"a": 11.246, "c": 5.653}, "sites": [["Zr", "4b", 0, 0.5, 0.25], ["Zr", "16k", 0.0775, 0.214, 0], ["Ta", "4a", 0, 0, 0.25], ["Sb", "8h", 0.1613, 0.6613, 0]], "relaxed_in": "r²SCAN", "starting_structure": "a calculated one, made by putting other elements into a structure from the Materials Project or the Crystallography Open Database and relaxing it with the learned potential PET-OMat"}, "values": {"plasma_frequency_eV": 2.87, "rms_fermi_velocity_1e5_m_per_s": 2.74, "resistivity_times_mean_free_path_1e-16_ohm_m2": 19.2, "lowest_plasma_frequency_eV": 1.79, "highest_plasma_frequency_eV": 4.27, "resistivity_times_mean_free_path_along_best_axis_1e-16_ohm_m2": 9.08, "resistivity_times_mean_free_path_along_worst_axis_1e-16_ohm_m2": 43.0}, "ground_state": {"method": "r²SCAN", "program": "dft", "energy_above_hull_meV_per_atom": 34, "magnetic_order": "none"}, "notes_on_the_results": {"notes": ["The plasma frequency is 1.79 eV in the ab plane and 4.27 along c, with a root mean square of 2.87. On their own k-mesh, these sums have 0.94 states per eV and atom at the Fermi level.", "The resistivity times λ is 43.0 × 10⁻¹⁶ Ω m² in the ab plane and 9.08 along c, with a harmonic mean of 19.2."]}, "run_times": {"this_property": ["r²SCAN single point with band energies, 5 runs (16 atoms, 160 k-points): from 12 s (bands at 36 k-points) to 35 s (bands at 320 k-points) on 16 vCPUs (AMD EPYC), summing to 2.0 min.", "BoltzTraP2, band interpolation and Boltzmann transport, 3 runs (16 atoms, 9 bands): from 3 s (36 irreducible k-points) to 4 s (195 irreducible k-points) on 4 vCPUs (Intel Xeon), summing to 10 s.", "Together these used 33 vCPU-minutes."]}}